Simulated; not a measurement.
{"formula": "Cs2CrCl4", "space_group": "I4/mmm", "property": "lattice thermal conductivity", "of": {"temperature_K": 300}, "method": {"name": "harmonic phonons by finite displacements in r²SCAN+U+rVV10", "program": "Our DFT code for the forces and phonopy 4.13 for the interpolation, with our own scripts for the force constants and sums", "known_error": "In our tests of r²SCAN, 11 of 136 crystals with a measured structure had an imaginary mode, and in 7 crystals whose lowest mode was at 20i to 73i cm⁻¹, VASP's lay within 9 cm⁻¹ of it."}, "notes": ["The electrons are smeared by 0.15 eV, which weakens any anomaly that comes from the Fermi surface.", "r²SCAN can invent an imaginary mode in a magnetic metal: in our test it gave a stable ferromagnet (hcp Co) a large one, in two programs.", "The k-points can move a metal's low modes far: in our tests a denser mesh raised one by half in one metal, and made a large imaginary one real in another.", "Wavevectors q are in the reciprocal axes of the conventional cell.", "The remaining notes are on the crystal's structure and ground state.", "A real form can lie above another if it is made at high pressure or temperature. DFT can also misrank two forms, as r²SCAN puts rutile above anatase, and hcp Co above bcc.", "r²SCAN+U+rVV10 can choose the wrong magnetic order, or give one to a crystal that really has none."], "caution": "Some of these results are doubtful; see the notes after them.", "structure": {"cell": {"a": 5.114, "c": 16.462}, "sites": [["Cs", "4e", 0, 0, 0.3576], ["Cr", "2a", 0, 0, 0], ["Cl", "4c", 0, 0.5, 0], ["Cl", "4e", 0, 0, 0.1474]], "relaxed_in": "r²SCAN+U+rVV10 (U = 1 eV on Cr)", "starting_structure": "a calculated one from the Materials Project"}, "values": {"conductivity_W_per_m_K": null}, "ground_state": {"method": "r²SCAN+U+rVV10", "program": "our DFT code", "energy_above_hull_meV_per_atom": 15, "magnetic_order": "ferromagnetic", "kind_of_order_is_decided_in_this_method": false}, "notes_on_the_results": {"notes": ["No conductivity was calculated, since the Boltzmann equation needs every phonon to be real.", "The imaginary modes weren't calculated again with more k-points, although too few can make one where the bands are steep.", "There are imaginary modes at 1 of the 4 wavevectors that were calculated. The lowest calculated mode is 937i cm⁻¹ at q = (1/2, 1/2, 0). It has 100% of its kinetic energy on Cl, and moves the atoms mostly perpendicular to c. Cl moves furthest. So the crystal, as calculated, would distort at 0 K. But the noise in the force constants is put at 2.55 eV/Å², far above the usual. With a Hubbard U that can mean that the slightest shifts rearrange the electrons, so that the forces aren't proportional to them. The size of that frequency then means little.", "With a Hubbard U, so large an imaginary mode, beside unusually noisy force constants, probably means that the electrons' calculated state is itself unstable, or nearly so, to an order of charges or orbitals that its cell or symmetry leaves out. It then doesn't show that the real crystal distorts. So none of its frequencies counts as a value.", "The remaining notes are on the crystal's structure and ground state.", "The crystal lies 15 meV per atom above another structure of this formula, one built by analogy with a form of Rb₂CrCl₄, in space group Cmce.", "The magnetic order is undecided, since the lowest states are too close to rank with confidence.", "The Cr ions lie on a symmetry axis and, by a rough count from the net moment, may have their d level partly filled, and no run started from a Jahn–Teller distortion that alternates from ion to ion. So r²SCAN+U+rVV10 could have missed a gap that needs such a distortion, or an order of the orbitals or charges.", "The crystal comes out as a metal with its U, which suits insulators: a U favours moments, and an order of charges or orbitals that would open a gap can be missed."]}, "run_times": {"this_property": ["Our DFT code, r²SCAN+U+rVV10 single point, 25 runs (spin-polarised): from 15 s (7 atoms, 512 k-points) to 5.9 min (14 atoms, 256 k-points) on 16 vCPUs (AMD EPYC), summing to 37 min.", "phonopy, phonon spectrum and thermal properties from given force constants (7 atoms): 1 s on 4 vCPUs (AMD EPYC).", "phonopy, phonon density of states from given force constants (7 atoms): 1 s on 4 vCPUs (AMD EPYC).", "Together these used 9.8 vCPU-hours."]}}